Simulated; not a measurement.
{"material": "amorphous Hf₅₁Nb₂₈Si₁₆Al₅ oxide", "family": "amorphous high-κ oxides", "design": {"base": "Hf", "second": "Al", "second_percent": 5, "third": "Si", "third_percent": 16, "fourth": "Nb", "fourth_percent": 28, "nitrogen": 0}, "nominal_atomic_percent": {"Al": 1.61, "Hf": 16.37, "Nb": 8.99, "O": 67.9, "Si": 5.14}, "method": "One cell of this glass, which learned potentials quenched from the melt and DFT then relaxed. One cell's values scatter about the glass's. Springs kept the hot anions from pairing. So fast a quench leaves more disorder than a real glass has, and the composition may really crystallise or unmix. VASP then calculated the cells in r²SCAN+rVV10 at one k-point, without spin. A cell counts as relaxed if no force is over 0.15 eV/Å. A learned potential proposes how the ions follow a strain or a field, and directions in which it slides are pinned. That can leave one cell's modulus a fifth too high. The moduli are Voigt's averages, an upper bound. Neighbours are counted within 1.32 times the cation's usual distance to its three nearest anions, and their means are over the cations. The mean bond length averages each kind of bond's median. The formation energy is from the elements' crystals and molecules, whose runs had their own cutoff and k-meshes, with no correction. The electrons' responses are plain r²SCAN's. The spectrum is of independent electrons on a finer mesh, with the empty bands raised by HSE06's shift. Tauc's line is fitted where α is 30,000 to 200,000 per cm, and no gap is given where it ends well below the cells' lowest transitions. The index is at 633 nm, from ε∞ in a finite field, with that spectrum's dispersion.", "check_against_measurements": {"summary": "Against measurements on dense films and bulk glasses of oxides and oxynitrides, this method's mean error, and its root-mean-square error in a change, were: density 1% low and 5% (45 cases); Young's modulus 18% low and 21% (29 cases); index 1% high and 3% (34 cases); dielectric constant κ 3% low and 37% (76 cases); Tauc gap 13% low and 23% (31 cases, and 1 with no value). Over amorphous materials of all sorts, they were 1% high and 2% for 50 bond lengths, and 1% high and 13% for 53 coordination numbers. No formation energy or thermal conductivity was compared.", "properties": {"density": {"bar": "met", "least_change_taken_as_resolved": "12%"}, "Young's modulus": {"bar": "missed, with an error in a change of 21% (23% among films), against a bar of 11% and 64% for predicting no change", "least_change_taken_as_resolved": "26%"}, "refractive index": {"bar": "missed, with an error in a change of 4.1% among films, against a bar of 3.5% and 19% for predicting no change", "least_change_taken_as_resolved": "7%"}, "dielectric constant κ": {"bar": "missed, with an error in a change of 37% (45% among films), against a bar of 15% and 90% for predicting no change", "least_change_taken_as_resolved": "57%"}, "Tauc gap": {"bar": "missed, with an error in a change of 23%, against a bar of 9% and 39% for predicting no change", "least_change_taken_as_resolved": "26%"}, "mean bond length": {"bar": "missed, with an error in a change of 2.7% among films, against a bar of 2% and 22% for predicting no change", "least_change_taken_as_resolved": "4%"}, "mean coordination number": {"bar": "missed, with an error in a change of 13% (15% among films), against a bar of 10% and 69% for predicting no change", "least_change_taken_as_resolved": "17%"}}}, "atoms_in_the_cell": {"Al": 2, "Hf": 16, "Nb": 8, "O": 65, "Si": 5}, "density_g_per_cm3": 6.243, "youngs_modulus_gpa": 111.706, "mean_coordination": 5.613, "mean_bond_length_angstrom": 1.996, "formation_energy_ev_per_atom": -3.31, "bulk_modulus_gpa": 79.368, "shear_modulus_gpa": 44.138, "failures": [], "structure_from_the_learned_potential": {"cubic_cell_side_angstrom": 10.893, "positions_angstrom": {"Al": [[2.073, 5.196, 4.196], [9.219, 8.874, 9.263]], "Hf": [[10.007, 4.041, 8.298], [3.712, 4.382, 1.755], [2.215, 8.883, 9.019], [0.693, 1.172, 9.133], [5.805, 2.184, 1.03], [0.195, 2.876, 2.948], [4.59, 1.169, 9.039], [7.102, 10.013, 0.588], [2.796, 3.672, 9.521], [6.037, 3.506, 7.414], [7.34, 6.323, 7.671], [9.58, 8.046, 1.82], [9.145, 10.162, 6.01], [9.268, 2.514, 0.216], [3.627, 6.355, 7.118], [7.832, 0.71, 8.693]], "Nb": [[7.025, 5.416, 0.413], [1.585, 0.097, 5.76], [10.845, 7.206, 7.492], [4.115, 8.946, 1.193], [0.325, 5.169, 0.016], [5.518, 9.114, 8.631], [9.718, 5.304, 4.687], [1.158, 10.744, 1.243]], "O": [[5.474, 5.421, 7.104], [4.201, 2.924, 8.001], [5.511, 8.734, 10.545], [8.913, 7.187, 3.614], [5.38, 0.533, 10.801], [2.455, 4.573, 5.838], [6.109, 7.168, 3.949], [10.257, 8.43, 6.26], [2.882, 8.219, 10.787], [4.05, 7.798, 8.419], [0.376, 3.525, 4.858], [1.797, 7.52, 7.351], [3.828, 7.242, 5.336], [7.985, 6.287, 5.632], [6.409, 2.555, 5.748], [8.185, 0.899, 4.419], [8.898, 7.362, 8.364], [7.409, 9.647, 9.363], [6.838, 0.867, 2.15], [2.624, 9.842, 5.035], [2.607, 1.605, 9.44], [10.795, 3.635, 1.144], [4.701, 2.866, 2.462], [8.804, 3.506, 5.345], [0.535, 6.087, 4.358], [1.14, 1.162, 2.607], [10.702, 0.026, 5.075], [3.8, 10.197, 8.74], [0.327, 9.284, 1.942], [8.56, 9.983, 2.362], [4.331, 3.255, 10.827], [2.32, 1.88, 5.576], [1.359, 10.677, 7.635], [3.788, 7.887, 2.699], [10.81, 6.624, 1.054], [6.361, 8.066, 7.361], [10.302, 5.434, 6.743], [7.364, 3.468, 0.788], [1.941, 4.03, 2.85], [8.408, 1.193, 6.742], [7.766, 8.999, 5.145], [6.674, 5.957, 9.597], [10.836, 1.108, 0.184], [9.521, 2.079, 9.02], [8.05, 0.867, 10.753], [1.37, 10.363, 10.2], [9.29, 4.451, 10.267], [8.948, 8.906, 0.133], [8.046, 6.668, 1.202], [7.959, 4.344, 7.801], [9.328, 1.769, 2.28], [0.158, 5.731, 9.094], [3.052, 10.473, 1.484], [5.946, 0.044, 7.894], [0.131, 8.393, 9.061], [0.663, 2.835, 7.331], [9.567, 4.461, 3.133], [3.76, 5.57, 3.515], [0.755, 3.333, 9.68], [6.498, 2.274, 8.957], [5.795, 9.379, 1.947], [9.395, 10.269, 8.087], [2.784, 5.212, 8.422], [5.368, 5.522, 1.247], [2.247, 4.918, 0.285]], "Si": [[1.513, 3.224, 6.005], [4.477, 7.031, 3.903], [7.591, 7.507, 4.571], [8.287, 0.63, 2.816], [7.958, 2.168, 5.493]]}}, "structure_relaxed_by_dft": {"cubic_cell_side_angstrom": 10.874, "positions_angstrom": {"Al": [[2.087, 5.216, 4.176], [9.209, 8.865, 9.251]], "Hf": [[9.975, 4.032, 8.288], [3.717, 4.355, 1.75], [2.206, 8.867, 8.99], [0.657, 1.147, 9.105], [5.815, 2.157, 1.028], [0.198, 2.879, 2.949], [4.559, 1.178, 9.07], [7.095, 9.979, 0.584], [2.767, 3.652, 9.498], [6.007, 3.493, 7.408], [7.32, 6.309, 7.646], [9.578, 8.047, 1.825], [9.149, 10.155, 6.008], [9.25, 2.512, 0.228], [3.605, 6.342, 7.099], [7.81, 0.716, 8.69]], "Nb": [[7.035, 5.401, 0.409], [1.618, 0.115, 5.737], [10.812, 7.184, 7.48], [4.112, 8.932, 1.173], [0.326, 5.16, 0.026], [5.5, 9.108, 8.614], [9.706, 5.295, 4.677], [1.17, 10.727, 1.231]], "O": [[5.456, 5.413, 7.102], [4.169, 2.91, 7.985], [5.518, 8.693, 10.514], [8.888, 7.192, 3.597], [5.39, 0.489, 10.793], [2.445, 4.597, 5.826], [6.098, 7.161, 3.941], [10.212, 8.405, 6.24], [2.873, 8.2, 10.764], [4.025, 7.801, 8.388], [0.368, 3.527, 4.856], [1.782, 7.503, 7.324], [3.795, 7.221, 5.31], [7.969, 6.287, 5.62], [6.39, 2.544, 5.742], [8.184, 0.886, 4.429], [8.871, 7.356, 8.35], [7.408, 9.632, 9.333], [6.827, 0.839, 2.157], [2.658, 9.829, 5.027], [2.567, 1.593, 9.427], [10.781, 3.626, 1.144], [4.704, 2.847, 2.458], [8.794, 3.494, 5.34], [0.538, 6.086, 4.348], [1.139, 1.167, 2.592], [10.706, 0.025, 5.069], [3.786, 10.187, 8.747], [0.357, 9.262, 1.945], [8.566, 9.952, 2.374], [4.322, 3.173, 10.788], [2.342, 1.904, 5.544], [1.375, 10.646, 7.604], [3.768, 7.881, 2.681], [10.805, 6.613, 1.065], [6.346, 8.058, 7.348], [10.279, 5.413, 6.734], [7.361, 3.456, 0.807], [1.941, 4.028, 2.848], [8.386, 1.19, 6.746], [7.754, 9.003, 5.149], [6.666, 5.941, 9.576], [10.814, 1.108, 0.181], [9.49, 2.081, 9.007], [8.02, 0.876, 10.75], [1.339, 10.332, 10.168], [9.257, 4.453, 10.263], [8.944, 8.9, 0.134], [8.04, 6.674, 1.185], [7.931, 4.33, 7.786], [9.305, 1.769, 2.287], [0.14, 5.725, 9.082], [3.072, 10.487, 1.432], [5.921, 0.069, 7.901], [0.127, 8.37, 9.045], [0.666, 2.83, 7.318], [9.538, 4.46, 3.119], [3.771, 5.557, 3.486], [0.721, 3.332, 9.66], [6.469, 2.286, 8.971], [5.802, 9.317, 1.943], [9.418, 10.283, 8.103], [2.759, 5.206, 8.41], [5.363, 5.498, 1.224], [2.252, 4.88, 0.284]], "Si": [[1.517, 3.232, 5.992], [4.467, 7.027, 3.881], [7.577, 7.513, 4.56], [8.278, 0.616, 2.824], [7.943, 2.162, 5.491]]}}, "run_times": ["melt and quench on the learned potential PET-MAD-S 1.6 (with VASP's single points, to correct its pressure), 6 runs (96 to 103 atoms): 3,744 to 7,792 s each on 4 vCPUs (AMD EPYC, Intel Xeon).", "r²SCAN+rVV10 relaxation in VASP, 6 runs (96 to 103 atoms): 332 to 2,267 s each on 16 vCPUs (AMD EPYC, Intel Xeon).", "r²SCAN response to a field in VASP, 4 runs (96 to 103 atoms): 1,593 to 3,016 s each on 16 vCPUs (AMD EPYC, Intel Xeon).", "r²SCAN response to a field in VASP (again, by damped steps, as the Born charges had missed their sum rule) (97 atoms): 5,295 s on 16 vCPUs (AMD EPYC).", "r²SCAN+rVV10 force constants in VASP, 4 runs (96 to 103 atoms): 659 to 1,319 s each on 16 vCPUs (AMD EPYC).", "r²SCAN+rVV10 elastic constants in VASP, 6 runs (96 to 103 atoms): 1,036 to 1,570 s each on 16 vCPUs (AMD EPYC).", "HSE06 levels in VASP, 4 runs (96 to 103 atoms): 246 to 378 s each on 16 vCPUs (AMD EPYC, Intel Xeon).", "r²SCAN optical spectrum in VASP, 4 runs (96 to 103 atoms): 970 to 1,243 s each on 16 vCPUs (AMD EPYC)."]}